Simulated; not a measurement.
{"formula": "CaPdSn2", "space_group": "Cmcm", "property": "electric field gradients and quadrupole couplings", "method": {"name": "r²SCAN", "program": "dft", "known_error": "In our tests on 74 crystals, 83 quadrupole couplings of various elements lay typically 10% from the measured ones, and within 25% four times in five, though small ones can be far off."}, "notes": ["The gradients are for atoms at rest. Vzz is the tensor's principal value of largest size. A coupling is the size of eQVzz/h, for the isotope's tabulated quadrupole moment Q (Stone, IAEA, INDC(NDS)-0833, 2021).", "Spin–orbit coupling is left out, which can move the gradients at and beside Sn. In our tests it moved some heavy elements' by next to nothing, and Bi's in Bi₂Se₃ by over half."], "caution": "Some of these results are doubtful; see the notes after them.", "structure": {"cell": {"a": 4.442, "b": 11.258, "c": 7.437}, "sites": [["Ca", "4c", 0, 0.0695, 0.25], ["Pd", "4c", 0, 0.7971, 0.25], ["Sn", "8f", 0, 0.3582, 0.0453]], "relaxed_in": "r²SCAN", "starting_structure": "a calculated one from the Materials Project"}, "values": {"sites": {"Ca": {"Vzz_1e21_V_per_m2": -1.24, "asymmetry": 0.82, "Vzz_axis": "along b (towards a neighbouring Pd)", "isotope": "43Ca", "quadrupole_coupling_size_MHz": 1.22, "highest_NQR_line_MHz": 0.242}, "Pd": {"Vzz_1e21_V_per_m2": null}, "Sn": {"Vzz_1e21_V_per_m2": 13.2, "asymmetry": 0.5}}}, "ground_state": {"method": "r²SCAN", "program": "dft", "energy_above_hull_meV_per_atom": 0, "magnetic_order": "none"}, "notes_on_the_results": {"notes": ["In 10²¹ V/m², Vzz comes out as −2.34 (asymmetry 0.29) at Pd. That isn't given as a value, since it's what is left of large parts that cancel, on which our codes have disagreed.", "At Sn, a coarser mesh of k-points may change the gradient by up to a quarter, or by 0.04 × 10²¹ V/m² where it is small.", "Where the asymmetry is near 1, Vzz's sign and axis say little."]}, "run_times": {"this_property": ["r²SCAN single point with electric field gradients, 2 runs (8 atoms): 10 s (960 k-points) and 14 s (2,160 k-points) on 16 vCPUs (AMD EPYC)."]}}